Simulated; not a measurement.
{"formula": "Mo2C", "space_group": "P-31m", "property": "plasma frequency and Fermi velocity", "method": {"name": "r²SCAN", "program": "The DFT code and BoltzTraP2 26.3.1", "known_error": "In our tests on 28 metals, its plasma frequencies missed the measured ones by 13% in the median and were mostly too high, most of all in the magnets Fe and FeSn, at 1.7 and 2.6 times the measured."}, "notes": ["BoltzTraP2 interpolated the bands from 613 irreducible k-points. The sums over the Fermi surface are at 300 K, without spin–orbit coupling. The plasma frequency is Drude's, unscreened. All electrons are taken to have one mean free path λ, which isn't calculated. Correlations that make electrons heavier are left out."], "structure": {"cell": {"a": 5.216, "c": 4.751}, "sites": [["Mo", "6k", 0.3334, 0, 0.2481], ["C", "1a", 0, 0, 0], ["C", "2d", "1/3", "2/3", 0.5]], "relaxed_in": "r²SCAN", "starting_structure": "a calculated one from the Open Quantum Materials Database"}, "values": {"plasma_frequency_eV": 4.6, "rms_fermi_velocity_1e5_m_per_s": 3.97, "resistivity_times_mean_free_path_1e-16_ohm_m2": 9.88, "lowest_plasma_frequency_eV": 4.47, "highest_plasma_frequency_eV": 4.67, "resistivity_times_mean_free_path_along_best_axis_1e-16_ohm_m2": 9.8, "resistivity_times_mean_free_path_along_worst_axis_1e-16_ohm_m2": 10.0}, "ground_state": {"method": "r²SCAN", "program": "dft", "energy_above_hull_meV_per_atom": 19, "magnetic_order": "none"}, "notes_on_the_results": {"notes": ["The plasma frequency is 4.67 eV in the ab plane and 4.47 along c, with a root mean square of 4.60.", "The resistivity times λ is 9.80 × 10⁻¹⁶ Ω m² in the ab plane and 10.0 along c, with a harmonic mean of 9.88.", "The remaining notes are on the crystal's structure and ground state.", "The crystal lies 19 meV per atom above another structure of this formula, one from the Materials Project in space group Pbcn."]}, "run_times": {"this_property": ["r²SCAN single point with band energies (9 atoms, 8×8×8 k-mesh, bands at 95 k-points): 13 s on 4 vCPUs (AMD EPYC).", "r²SCAN single point with band energies, 4 runs (9 atoms, 8×8×8 k-mesh): from 5 s (bands at 252 k-points) to 7 s (bands at 613 k-points) on 16 vCPUs (AMD EPYC), summing to 22 s.", "BoltzTraP2, band interpolation and Boltzmann transport, 3 runs (9 atoms): from 3 s (6 bands, 95 irreducible k-points) to 4 s (7 bands, 613 irreducible k-points) on 4 vCPUs (AMD EPYC), summing to 11 s.", "Together these used 7.5 vCPU-minutes."]}}